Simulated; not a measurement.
{"formula": "Sr2ZnSn2OS6", "space_group": "P-42_1m", "property": "the gap and the moments in a hybrid functional", "method": {"name": "a hybrid functional, starting from the crystal as relaxed in r²SCAN", "program": "dft", "settings": {"hybrid": "B3LYP"}, "run_in": "B3LYP", "as_run": ["The DFT code calculated the crystal as relaxed in r²SCAN, with no atom moved, in B3LYP, which has 20% exact exchange at every range, with parameters fitted to molecules."], "in_general": "Bands and any moments are made self-consistent in the hybrid from the ground state's magnetic order, with atoms held and without spin–orbit coupling. The less a crystal screens, the more exact exchange it needs. In our tests against 125 nonmagnetic solids' measured gaps, HSE06 was mostly nearer where PBE0 gave under 5 eV, which averaged 0.5 too wide. PBE0 was nearer above. Beyond 6.5 eV both fell short. The DFT code gives the levels and the moments, and our own scripts find the band edges among them."}, "notes": ["The DFT code calculated the crystal as relaxed in r²SCAN, with no atom moved, in B3LYP, which has 20% exact exchange at every range, with parameters fitted to molecules."], "structure": {"cell": {"a": 9.702, "c": 6.367}, "sites": [["Sr", "4e", 0.1569, 0.6569, 0.4906], ["Zn", "2a", 0, 0, 0], ["Sn", "4e", 0.3669, 0.8669, 0.931], ["O", "2c", 0, 0.5, 0.2094], ["S", "4e", 0.3662, 0.8662, 0.2978], ["S", "8f", 0.0631, 0.1635, 0.2489]], "relaxed_in": "r²SCAN", "starting_structure": "a measured one from the Crystallography Open Database"}, "values": {"band_gap_by_B3LYP_in_eV": 3.4}, "notes_on_the_results": {"notes": ["Band gap (B3LYP): 3.40 eV, indirect, from M to Γ. The least direct gap is 3.43 eV, at Γ. r²SCAN's own gap is 2.47 eV, and its least direct gap is 2.51 eV."]}, "run_times": {"this_calculation": ["B3LYP single point (24 atoms, 16 k-points): 36 s on 32 vCPUs (Intel Xeon)."]}}